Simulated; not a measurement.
{"formula": "PbS", "space_group": "Cmcm", "property": "relaxed structure and formation energy", "method": {"name": "r²SCAN+rVV10", "program": "dft", "known_error": "On layered crystals in our tests, it missed measured formation enthalpies by 0.08 eV per atom and volumes by 1.9% on average."}, "notes": ["A learned potential took the relaxation's first steps, and DFT finished it. No distortion of lower symmetry was looked for, except any that an order of spins or orbitals brings, so the crystal may be unstable against one.", "The values with spin–orbit coupling rest on a further run, with no atom moved. All the others leave it out. In our tests on four compounds of Pb, formation energies lay 0.12 eV per atom below measured enthalpies on average without the coupling, and 0.03 below with it.", "The hull is built from a list of measured and predicted phases of these elements, in the same method. Most of those were relaxed by a learned potential and then loosely by DFT, which in a few left the potential's cell as it was.", "Without spin–orbit coupling, which lowers free atoms of Tl, Pb, Bi and Po, the cohesive energy is too high.", "The formation energy is relative to fcc Pb and orthorhombic S₈.", "Without spin–orbit coupling, the gap in r²SCAN+rVV10 of a compound of Pb, Bi or Po can be far wider than the real one, as it is in PbTe and Bi₂Te₃.", "With spin–orbit coupling a gap in r²SCAN+rVV10 is usually too narrow, so it needn't be nearer the real one than the gap without."], "caution": "Some of these results are doubtful; see the notes after them.", "structure": {"cell": {"a": 4.13, "b": 11.734, "c": 4.258}, "sites": [["Pb", "4c", 0, 0.1276, 0.25], ["S", "4c", 0, 0.3562, 0.25]], "relaxed_in": "r²SCAN+rVV10", "before_relaxation": {"source": "a calculated one from the Materials Project", "space_group": "Cmcm", "cell": {"a": 4.16, "b": 11.983, "c": 4.279}, "sites": [["Pb", "4c", 0, 0.1306, 0.25], ["S", "4c", 0, 0.3548, 0.25]]}}, "values": {"formation_energy_eV_per_atom": -0.652, "energy_above_hull_meV_per_atom": 19, "cohesive_energy_eV_per_atom": 3.74, "band_gap_eV": 1.33, "gap_is_direct": false, "least_direct_gap_eV": 1.46, "density_g_per_cm3": 7.7, "volume_Å3_per_atom": 25.8, "magnetic_order": "none", "formation_energy_with_spin_orbit_eV_per_atom": -0.543, "band_gap_with_spin_orbit_eV": 1.05, "least_direct_gap_with_spin_orbit_eV": 1.05, "dimensions_of_bonding": 2, "is_polar": false, "nearest_neighbours_Å": {"Pb–S": 2.68}, "neighbours": {"Pb": "5 S (1 at 2.68 and 4 at 2.97 Å)", "S": "5 Pb (1 at 2.68 and 4 at 2.97 Å)"}, "shortest_distances_of_other_pairs_Å": {"Pb–Pb": 3.67}, "lowest_mixture_of_other_formulas": [{"formula": "PbS2", "space_group": "I4/mcm", "share_of_atoms": 0.75, "formation_energy_eV_per_atom": -0.421, "structure_is_from": "the Materials Project"}, {"formula": "Pb", "share_of_atoms": 0.25}], "energy_above_that_mixture_meV_per_atom": -336}, "measured": ["Measured on PbS (NaCl type, Fm-3m): band gap 0.42 eV.", "Measured on PbS (Fm-3m): band gap 0.41 eV (powder, diffuse reflectance).", "Measured on PbS (phase not stated): band gap 0.41 eV (bulk value).", "Measured on PbS (Fm-3m): cohesive energy 2.95 eV per atom (heats of formation).", "Measured on PbS (NaCl type, Fm-3m): cohesive energy 2.947 eV per atom.", "Measured on PbS (NaCl type, Fm-3m): cohesive energy 135.9 kcal/mol, or 2.947 eV per atom.", "Measured on PbS (Fm-3m): density 7.5 g/cm³ (300 K).", "Measured on PbS (rock salt, Fm-3m): density 7.6 g/cm³ (300 K).", "Measured on PbS (Fm-3m): formation enthalpy -100.4 kJ/mol (298 K).", "Measured on PbS (rocksalt, Fm-3m): smallest direct gap 0.41 eV (300 K, direct).", "Measured on PbS (Fm-3m): volume 26.06 Å³/atom (250 K, diffraction).", "Measured on PbS (Fm-3m): volume 25.91 Å³/atom (150 K, diffraction)."], "notes_on_the_results": {"notes": ["In a separate calculation of its elastic constants at 0 K, a strain lowered the structure's energy, so it came out mechanically unstable. These values are for it undistorted.", "The strongest bonds, judged by their lengths, form layers, and the shortest contact between those is Pb–Pb at 3.67 Å.", "The crystal lies 19 meV per atom above another structure of this formula, a measured one (COD 9013402) in space group Fm-3m. That structure has a formation energy of −0.671 eV per atom and 26.2 Å³ per atom, and is listed with 2 atoms in its primitive cell. On its own mesh of k-points, that structure's gap is 0.9 eV in r²SCAN+rVV10 (a full calculation, which looks between those k-points, may find it up to 1 eV narrower, or closed).", "No moments survive from a start with parallel spins.", "The band gap is indirect, from a point near k = (0, 1, 0.37) to the zone-boundary point k = (0, 1, 0). The least direct gap lies at a point near k = (0, 1, 0.37). Here k is in the reciprocal axes of the conventional cell."]}, "run_times": {"relaxation_and_ground_state": ["r²SCAN+rVV10 single point, 2 runs (4 atoms): 5 s (75 k-points) and 24 s (120 k-points, spin-polarised) on 4 vCPUs.", "r²SCAN+rVV10 relaxation, 2 runs (4 atoms): 35 s (420 k-points, 5 steps) and 44 s (120 k-points, 9 steps) on 4 vCPUs (Intel Xeon).", "r²SCAN+rVV10 single point with band energies, 4 runs (4 atoms, 120 k-points): from 6 s (bands at 34 k-points) to 8 s (bands at 21 k-points) on 4 vCPUs (Intel Xeon), summing to 28 s.", "r²SCAN+rVV10+SOC single point with band energies (4 atoms, 75 k-points, bands at 11 k-points): 17 s on 4 vCPUs (AMD EPYC).", "r²SCAN+rVV10+SOC single point with band energies (4 atoms, 75 k-points, with a search for the band edges): 59 s on 16 vCPUs (AMD EPYC).", "Together these used 26 vCPU-minutes."]}}